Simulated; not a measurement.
{"formula": "NdS2", "space_group": "P4/nmm", "property": "relaxed structure and formation energy", "method": {"name": "r²SCAN", "program": "our DFT code", "known_error": "On compounds of trivalent lanthanides with 4f in the core in our tests, it missed measured volumes by 1.5% and five formation enthalpies by 0.1 eV per atom on average. Its competing phases and elements may have used any of our builds. Put on one zero, their energies agreed within 0.13 meV per atom in nine of ten, but about one magnetic run in fifty ended in another state."}, "notes": ["A learned potential took the relaxation's first steps, and DFT finished it. No distortion of lower symmetry was looked for, except any that an order of spins or orbitals brings, so the crystal may be unstable against one.", "The hull is built from a list of measured and predicted phases of these elements, in the same method. Most of those were relaxed by a learned potential and then loosely by DFT, which in a few left the potential's cell as it was.", "The states at the Fermi level are averaged over about 0.1 eV.", "A label such as S1 counts that element's sites, in the structure's order.", "The formation energy is relative to double hcp Nd and orthorhombic S₈.", "A real form can lie above another if it is made at high pressure or temperature. DFT can also misrank two forms, as r²SCAN puts rutile above anatase, and hcp Co above bcc.", "Nd is calculated as trivalent, with its 4f electrons held in the core, so their moment and levels are left out. Its PAW file is pslibrary's, regenerated with an added f projector that was set by agreement with VASP.", "Holding 4f in the core leaves false steps in formation energy from one lanthanide to the next. The energy above the hull mostly cancels these steps. A frozen 4f shell overstates the lanthanides' contraction."], "structure": {"origin_choice": 2, "cell": {"a": 3.981, "c": 8.199}, "sites": [["Nd", "2c", 0.25, 0.25, 0.2739], ["S", "2a", 0.75, 0.25, 0], ["S", "2c", 0.25, 0.25, 0.6334]], "relaxed_in": "r²SCAN", "before_relaxation": {"source": "a calculated one from the Materials Project", "space_group": "P4/nmm", "origin_choice": 2, "cell": {"a": 3.973, "c": 8.233}, "sites": [["Nd", "2c", 0.25, 0.25, 0.2744], ["S", "2a", 0.75, 0.25, 0], ["S", "2c", 0.25, 0.25, 0.6331]]}}, "values": {"formation_energy_eV_per_atom": -1.933, "energy_above_hull_meV_per_atom": 94, "band_gap_eV": 0.0, "states_at_fermi_level_per_eV_per_atom": 0.15, "unenhanced_sommerfeld_coefficient_mJ_per_K2_per_mol_of_atoms": 0.36, "density_g_per_cm3": 5.33, "volume_Å3_per_atom": 21.66, "magnetic_order_without_4f_moments": "none", "dimensions_of_bonding": 3, "is_polar": false, "nearest_neighbours_Å": {"S–S": 2.81, "Nd–S": 2.92}, "neighbours": {"Nd": "9 S (4 at 2.92, 1 at 2.95 and 4 at 3.00 Å)", "S1": "4 S at 2.81 Å and 4 Nd at 3.00 Å", "S2": "5 Nd (4 at 2.92 and 1 at 2.95 Å)"}, "shortest_distances_of_other_pairs_Å": {"Nd–Nd": 3.98}, "lowest_mixture_of_other_formulas": [{"formula": "Nd10S19", "space_group": "P4_2/n", "share_of_atoms": 0.967, "formation_energy_eV_per_atom": -2.095, "structure_is_from": "the Materials Project"}, {"formula": "S", "share_of_atoms": 0.033}], "energy_above_that_mixture_meV_per_atom": 93}, "measured": ["Measured on NdS2 (tetragonal): density 5.34 g/cm³.", "Measured on NdS2 (phase not stated): formation enthalpy -138.8 kcal/mol (298 K).", "Measured on NdS2 (phase not stated): formation enthalpy -138.8 kcal/mol, or -2.006 eV/atom (298 K).", "Measured: volume 21.65 Å³/atom (diffraction)."], "notes_on_the_results": {"notes": ["Through its 9 S, Nd shares faces with 4 Nd, edges with 8 Nd, and corners with 4 Nd.", "The crystal lies 94 meV per atom above another structure of this formula, one from the Materials Project in space group P2_1/c. That structure has a formation energy of −2.027 eV per atom and 22.2 Å³ per atom, and is listed with 12 atoms in its primitive cell. On its own mesh of k-points, that structure's gap is 0.7 eV in r²SCAN (a full calculation, which looks between those k-points, may find it up to 1 eV narrower, or closed). The Materials Project or the COD lists a sample in that space group.", "The relaxed crystal is itself among the listed phases, one from the Materials Project, and the Materials Project or the COD lists a sample in its space group.", "No lower state came from starting with parallel spins. The first, coarse run had moments, which died in the relaxation."]}, "run_times": {"relaxation_and_ground_state": ["The learned potential PET-OMat, first guess at the structure, which DFT may not use (6 atoms): 8 s on 4 vCPUs (AMD EPYC).", "Our DFT code, r²SCAN single point, 5 runs (6 atoms): from 6 s (294 k-points, light settings) to 11 s (648 k-points) on 4 vCPUs (AMD EPYC), summing to 42 s.", "Our DFT code, r²SCAN relaxation, 3 runs (6 atoms): from 8 s (648 k-points, 4 steps) to 12 s (294 k-points, spin-polarised, 6 steps) on 16 vCPUs (AMD EPYC), summing to 30 s.", "Our DFT code, r²SCAN single point with band energies (6 atoms, 384 k-points, bands at 164 k-points): 12 s on 4 vCPUs (AMD EPYC).", "Together these used 12 vCPU-minutes."]}}